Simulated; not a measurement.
{"formula": "Ru2TiSn", "space_group": "Fm-3m", "property": "a calculation that gave no result", "of": "the cohesive energy", "method": {"name": "diffusion Monte Carlo on cohesion, starting from the crystal as relaxed in r²SCAN", "program": "Quantum ESPRESSO 7.5", "in_general": "Fixed-node diffusion Monte Carlo on LDA's orbitals with ccECP pseudopotentials, extrapolated from two supercells and two time steps, without vibrations or spin–orbit coupling. In our tests this set-up missed twelve simple crystals' measurements without zero-point energy (Goldzak et al., 2022) by 0.05 eV per atom on average and 0.12 at most. r²SCAN's average was 0.06. This set-up missed some compounds of Ti or later groups' metals by up to 0.8. Quantum ESPRESSO gives the crystal's orbitals and size corrections, and QMCPACK its energy. The free atoms are QMCPACK's on PySCF's orbitals, or PySCF's alone for H, Li, Be, Na and Mg. Our own scripts extrapolate the energies."}, "notes": ["Its times may leave out other runs that it had begun."], "structure": {"cell": {"a": 6.252}, "sites": [["Ru", "8c", 0.25, 0.25, 0.25], ["Ti", "4a", 0, 0, 0], ["Sn", "4b", 0.5, 0.5, 0.5]], "relaxed_in": "r²SCAN", "starting_structure": "a calculated one from the Materials Cloud three-dimensional crystals database, as copied in the data set Massive Atomic Diversity"}, "notes_on_the_results": {"notes": ["The calculation failed on Ru₂TiSn in Fm-3m. It has almost no gap in LDA, whose orbitals this tool takes, and the tool is set up only for a clear one."]}, "run_times": {"this_calculation": ["Quantum ESPRESSO, LDA ground states without and with the KZK finite-size correction (4 atoms, 6×6×6 k-mesh, 500 Ry cutoff): 4.4 min on 16 vCPUs (Intel Xeon)."]}}